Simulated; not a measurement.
{"property": "binding of a point defect to a dislocation", "host": "Si", "host_structure": "diamond-cubic", "dislocation": "Lomer edge dislocation", "burgers_vector": "1/2⟨110⟩, 3.85 Å long", "line": "⟨110⟩", "glide_plane": "{001}", "form": "5/7 ring (rings as seen along the line)", "defect": "interstitial F", "series": ["Interstitials at the Lomer edge dislocation in Si, by defect", "Interstitial F at the dislocations of Si, by dislocation", "Interstitial F at the Lomer edge dislocation in diamond-cubic elements, by host"], "definition": "The defect's energy in the perfect crystal less that at its best place found at the core, each over the same cell without it, so that a positive value means attraction. The defect is defined by the atoms added and removed, and may take any shape. The main value has the Fermi level at the middle of each method's own gap, and on each side the charge that HSE06 makes stable there, among those found. The cores' own bands keep their filling.", "cell": "A periodic cell of 560 atoms, 15.4 Å long along the line, has two straight dislocations of opposite sign. Each lies 19 Å from the nearest other, and the cell was strained to cancel its mean stress, except along the line. One dislocation takes the defect.", "method": "Plane-wave PAW DFT in our DFT code, at 0 K, with no vibrations or spin–orbit coupling. Every run has a cutoff of 330 eV (the middle of its fade, and below the program's default for many elements) and Gaussian smearing of 0.01 eV. r²SCAN relaxed the structures, at its own lattice. The values in HSE06 and a dielectric-dependent r²SCAN hybrid (8.5% exact exchange, which is 1/ε∞ in r²SCAN) are single points on those. Each supercell's energy follows our DFT code's search for lower electronic states, magnetic ones included. The reference is a perfect supercell of 576 atoms with the same length along the line. Forces are under 0.02 eV/Å, at the k-point (¼, ¼, ¼). Charged cells have Kumagai and Oba's correction, with r²SCAN's static permittivity (a mean of 11.7), and the two cells are aligned by the potential at the atoms farthest from the cores. A charge counts only where our own test finds its carriers bound to the defect, and not spread through the cell or along a core. A carrier that only a hybrid's own relaxation would trap is missed.", "search": "At the core the learned potential PET-MAD made 96 relaxations, from unlike hollows and other places and from random leaps. At each charge of the main search another learned potential relaxed 76 starts. DFT relaxed 15 structures: the lowest of those, and at other charges its own lowest. The perfect crystal was searched likewise, with 7 in DFT.", "known_errors": "This kind of calculation missed its small check against measurements. In Si, r²SCAN binds neutral O 44% and neutral B 90% more strongly than measured, and neutral Au 53% more weakly, though measurements average over sites. A weaker check of sites, mostly against images of nitride alloys, passed with 9 of 10: in eight cases in GaN, AlN and diamond (four from one experiment) r²SCAN puts the solute on the observed side of the core, as its size alone would, and in GaN it picks the dislocation that gathers more Al, but not the one that gathers more Mg. Binding energies in other hosts, and the charge levels, are unchecked. In 15 repeats, a cell with 1.8 times the atoms changed r²SCAN's binding by 0.025 eV (3%) on average, and by up to 0.08 eV (20%) for a charged dopant in GaAs. In 5, a longer line changed it by 0.016 eV (1%) on average. In 29 random cases, two searches from different seeds, one twice as wide and neither with exchanges of atoms, gave main values within 0.05 eV in 25. For a vacancy and an interstitial in SiC they differed by 0.6 and 0.7 eV (19 and 66%). In 6 cases the energy at some charge differed by over 0.1 eV, so the other charges and the levels are less sure. On 67 bindings in 14 semiconductors, r²SCAN in VASP differed by 0.024 eV (2%) on average, and at most by 0.18 eV (43%), for Cu in InP. That leaves out five in which VASP ended in another spin state, and those in which it gave no value. In 58 tests of r²SCAN, PBEsol and RPBE on small cells, these settings gave forces within 0.5% of those at 600 eV with the default cores.", "doubts": ["Some of these results are doubtful; see the notes after them."], "charge": {"at_the_core": 1, "in_the_perfect_crystal": 1}, "binding_energy_eV": {"r²SCAN": 1.16, "HSE06": 1.19, "dielectric-dependent r²SCAN hybrid": 1.18}, "agreement": "All find attraction. They span 0.03 eV, or 3% of their mean size.", "by_charge": {"+3": {"r²SCAN at the core": "leaves holes in a band", "r²SCAN in the perfect crystal": "not calculated"}, "+1": {"r²SCAN at the core": "2 Si at 1.82–1.87 Å, 0.0 μB", "r²SCAN in the perfect crystal": "2 Si at 1.75 Å, 0.0 μB", "binding_eV": {"r²SCAN": 1.16, "HSE06": 1.19}}, "0": {"r²SCAN at the core": "1 Si at 1.65 Å, 1.0 μB", "r²SCAN in the perfect crystal": "leaves electrons in a band"}, "−1": {"r²SCAN at the core": "1 Si at 1.74 Å, 0.0 μB", "r²SCAN in the perfect crystal": "10 Si at 2.33–2.77 Å, 0.0 μB", "binding_eV": {"r²SCAN": 1.46, "HSE06": 1.4}}, "−3": {"r²SCAN at the core": "leaves electrons in a band", "r²SCAN in the perfect crystal": "leaves electrons in a band"}}, "charge_levels": {"about": "Transitions between the charges that count, in eV above the perfect crystal's valence edge, so with no shallow, hydrogen-like ones. HSE06 has only the charges that r²SCAN makes stable in or near its gap, at the core or in the crystal. The core's are given only within the window in which the clean core stays neutral, as judged by the clean array's bands and by opening a bond to trap two carriers.", "r²SCAN": {"crystal's_gap": 0.77, "in_the_perfect_crystal": {"+1/−1": 0.56}, "window": [0.21, 0.54], "at_the_core": {"+1/−1": 0.41}, "binding_eV_with_the_Fermi_level_at_the_window's_ends": [1.16, 1.42]}, "HSE06": {"crystal's_gap": 1.15, "in_the_perfect_crystal": {"+1/−1": 0.83}, "window": [0.23, 0.93], "at_the_core": {"+1/−1": 0.72}, "binding_eV_with_the_Fermi_level_at_the_window's_ends": [1.19, 1.4]}}, "structures_in_r²SCAN": {"about": "Of the main states. Atoms are given in Å from the guest, with z along the line, and at the core y normal to {001}. The crystal's nearest neighbours are 2.36 Å apart. An interstitial's clean site is the six nearest atoms of the clean cell. A Löwdin charge depends on its basis, and suits only a comparison of the two places.", "clean_core": {"period_ang": 3.85, "in_7.70_ang_of_line": {"rings_of_3_4_5_or_7_atoms": {"5": 4, "7": 4}, "atoms_without_their_four_usual_neighbours": {}}, "shortest_and_longest_bonds_ang": {"Si–Si": [2.27, 2.56]}, "least_and_greatest_bond_angle_deg": [96, 129]}, "at_the_core": {"ang_from_the_core's_middle": 2.4, "side": "away from the extra half-plane (stretched)", "clean_site's_Voronoi_volume_percent_over_the_crystal's": 9.9, "electron's_potential_energy_at_the_clean_site_over_the_far_atoms'_eV": -0.41, "nearest_atoms": "2 Si at 1.82–1.87 Å", "host_atoms_that_moved_over_0.3_bonds": 0, "Lowdin_charge_e": -0.42, "moment_added_to_the_cell_muB": 0.0, "charge_correction_eV": 0.07, "atoms": ["F 0.00 0.00 0.00", "Si 1.41 -1.15 0.00", "Si -1.77 0.58 0.00", "Si -1.79 1.78 -2.01", "Si -1.79 1.78 2.01", "Si 1.05 -2.43 -1.98", "Si 1.05 -2.43 1.98", "Si 3.40 0.30 0.00", "Si -3.28 -1.18 0.00", "Si -0.22 3.47 -1.92", "Si -0.22 3.47 1.92", "Si 1.00 -0.88 3.85", "Si 1.00 -0.88 -3.85", "Si -1.30 0.32 -3.85", "Si -1.30 0.32 3.85"]}, "in_the_perfect_crystal": {"nearest_atoms": "2 Si at 1.75 Å", "host_atoms_that_moved_over_0.3_bonds": 0, "Lowdin_charge_e": -0.41, "moment_added_to_the_cell_muB": 0.0, "charge_correction_eV": 0.07, "atoms": ["F 0.00 0.00 0.00", "Si -0.03 1.75 0.01", "Si -0.03 -1.75 0.01", "Si 2.27 2.10 0.01", "Si 1.12 -2.10 -1.98", "Si 1.12 -2.09 2.00", "Si -1.18 2.09 -1.98", "Si -1.18 2.09 2.00", "Si -2.33 -2.09 0.01", "Si 3.30 -1.19 -1.90", "Si 3.29 1.19 -1.92", "Si 3.30 -1.19 1.92", "Si 3.29 1.19 1.94", "Si -0.02 1.18 -3.83", "Si -0.04 -1.19 -3.83", "Si -0.02 1.18 3.85", "Si -0.04 -1.19 3.85", "Si -3.35 -1.18 -1.92", "Si -3.36 1.19 -1.90", "Si -3.35 -1.18 1.94", "Si -3.36 1.19 1.92"]}}, "notes_on_the_results": {"doubts": ["So whatever happens over about 5 Å from a core may owe more to the cell than to a lone dislocation."]}, "run_times": ["r²SCAN relaxation of the host alone in the dipole's cell, with a search for lower electronic states, in our DFT code (560 atoms): 302 s on 32 vCPUs (AMD EPYC).", "a search of a defect's sites and shapes, with the learned potential PET-MAD, 2 runs (560 to 576 atoms): 474 to 588 s each on 16 vCPUs (AMD EPYC).", "r²SCAN relaxation of the defect in the dipole's cell, with a search for lower electronic states, in our DFT code, 15 runs (561 atoms): 389 to 3,068 s each on 32 vCPUs (AMD EPYC, Intel Xeon).", "relaxations with a learned potential, and not DFT, 10 runs (561 to 577 atoms): 4 to 19 s each on one shared H100.", "r²SCAN relaxation of the host after the guest has left, in the dipole's cell, with a search for lower electronic states, in our DFT code (560 atoms): 459 s on 32 vCPUs (AMD EPYC).", "HSE06 single point of the defect in the dipole's cell, with a search for lower electronic states, in our DFT code, 2 runs (561 atoms): 41 to 45 s each on one H200.", "HSE06 single point of the host alone in the dipole's cell, with a search for lower electronic states, in our DFT code (560 atoms): 49 s on one H100.", "r²SCAN relaxation of carriers that the clean core traps, in the dipole's cell, with a search for lower electronic states, in our DFT code, 2 runs (560 atoms): 529 to 591 s each on 32 vCPUs (AMD EPYC).", "dielectric-dependent r²SCAN hybrid single point of the defect in the dipole's cell, with a search for lower electronic states, in our DFT code (561 atoms): 52 s on one H200.", "dielectric-dependent r²SCAN hybrid single point of the host alone in the dipole's cell, with a search for lower electronic states, in our DFT code (560 atoms): 56 s on one H200.", "r²SCAN relaxation of the host alone in the perfect supercell, with a search for lower electronic states, in our DFT code (576 atoms): 321 s on 32 vCPUs (AMD EPYC).", "r²SCAN relaxation of the defect in the perfect supercell, with a search for lower electronic states, in our DFT code, 7 runs (577 atoms): 452 to 1,086 s each on 32 vCPUs (AMD EPYC, Intel Xeon).", "HSE06 single point of the defect in the perfect supercell, with a search for lower electronic states, in our DFT code, 2 runs (577 atoms): 45 to 47 s each on one H200.", "HSE06 single point of the host alone in the perfect supercell, with a search for lower electronic states, in our DFT code (576 atoms): 47 s on one H100.", "dielectric-dependent r²SCAN hybrid single point of the defect in the perfect supercell, with a search for lower electronic states, in our DFT code (577 atoms): 61 s on one H100.", "dielectric-dependent r²SCAN hybrid single point of the host alone in the perfect supercell, with a search for lower electronic states, in our DFT code (576 atoms): 56 s on one H200."]}